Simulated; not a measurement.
{"formula": "Rb5ICl4", "space_group": "C2/m", "property": "electric field gradients and quadrupole couplings", "method": {"name": "r²SCAN+rVV10", "program": "dft", "known_error": "In our tests on 74 crystals, 83 quadrupole couplings of various elements lay typically 10% from the measured ones, and within 25% four times in five, though small ones can be far off."}, "notes": ["The gradients are for atoms at rest. Vzz is the tensor's principal value of largest size. A coupling is the size of eQVzz/h, for the isotope's tabulated quadrupole moment Q (Stone, IAEA, INDC(NDS)-0833, 2021). A site's number counts its element's sites in the structure's order.", "Spin–orbit coupling is left out, which can move the gradients at and beside I. In our tests it moved some heavy elements' by next to nothing, and Bi's in Bi₂Se₃ by over half.", "The remaining notes are on the crystal's structure and ground state.", "The gap of a halide in r²SCAN+rVV10 is typically 25 to 35% too narrow, by our tests.", "With spin–orbit coupling a gap in r²SCAN+rVV10 is usually too narrow, so it needn't be nearer the real one than the gap without."], "caution": "Some of these results are doubtful; see the notes after them.", "values": {"sites": {"Rb1": {"Vzz_1e21_V_per_m2": -0.55, "asymmetry": 0.57, "isotope": "87Rb", "quadrupole_coupling_size_MHz": 1.76, "highest_NQR_line_MHz": 0.926}, "Rb2": {"Vzz_1e21_V_per_m2": -1.03, "asymmetry": 0.92, "isotope": "87Rb", "quadrupole_coupling_size_MHz": 3.33, "highest_NQR_line_MHz": 1.89}, "Rb3": {"Vzz_1e21_V_per_m2": 1.32, "asymmetry": 0.51, "isotope": "87Rb", "quadrupole_coupling_size_MHz": 4.27, "highest_NQR_line_MHz": 2.23}, "I": {"Vzz_1e21_V_per_m2": 3.45, "asymmetry": 0.72, "isotope": "127I", "quadrupole_coupling_size_MHz": 57.4, "highest_NQR_line_MHz": 15.9}, "Cl1": {"Vzz_1e21_V_per_m2": -0.58, "asymmetry": 0.89, "Vzz_axis": "at 55° to its shortest bond (to Rb)", "isotope": "35Cl", "quadrupole_coupling_size_MHz": 1.14, "highest_NQR_line_MHz": 0.641}, "Cl2": {"Vzz_1e21_V_per_m2": -0.56, "asymmetry": 0.16, "Vzz_axis": "at 48° to its shortest bond (to Rb)", "isotope": "35Cl", "quadrupole_coupling_size_MHz": 1.11, "highest_NQR_line_MHz": 0.556}}}, "structure": {"cell": {"a": 15.664, "b": 4.738, "c": 11.604, "beta": 119.38}, "sites": [["Rb", "2a", 0, 0, 0], ["Rb", "4i", 0.2053, 0, 0.8178], ["Rb", "4i", 0.3868, 0, 0.6108], ["I", "2c", 0, 0, 0.5], ["Cl", "4i", 0.2044, 0, 0.291], ["Cl", "4i", 0.4055, 0, 0.1015]], "relaxed_in": "r²SCAN+rVV10", "starting_structure": "a calculated one from the Alexandria database"}, "ground_state": {"method": "r²SCAN+rVV10", "program": "dft", "energy_above_hull_meV_per_atom": 18, "magnetic_order": "none"}, "notes_on_the_results": {"notes": ["By Löwdin's projections, Cl1's p orbital along the axis of Vzz holds 1.94 electrons, and the two across it 1.94 each on average; Cl2's p orbital along the axis of Vzz holds 1.94 electrons, and the two across it 1.94 each on average. These counts move charge from anions to cations, so they compare only between sites with like neighbours, and to about 0.03 electron. In our tests an imbalance of under 0.2 electron followed the gradient poorly.", "Where the asymmetry is near 1, Vzz's sign and axis say little."]}, "run_times": {"this_property": ["r²SCAN+rVV10 single point with electric field gradients (10 atoms, 108 k-points): 11 s on 16 vCPUs (Intel Xeon).", "r²SCAN+rVV10 single point (10 atoms, 108 k-points): 6 s on 16 vCPUs (AMD EPYC).", "Together these used 4.5 vCPU-minutes."]}}